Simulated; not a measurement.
{"formula": "Tl2ReI2Br4", "space_group": "C2/m", "property": "altermagnetism and spin splitting", "method": {"name": "r²SCAN+rVV10", "program": "dft", "known_error": "Its classing of a given order agreed with a second analysis for all 137 antiferromagnets in our tests, so it is as sure as the calculated order and structure."}, "notes": ["The values leave out spin–orbit coupling.", "The remaining notes are on the crystal's structure and ground state.", "The crystal's structure is within 0.1 Å of space group I4/m.", "Without a U, the gap in r²SCAN+rVV10 of a compound with moments on an open d shell can be several times too narrow.", "With spin–orbit coupling a gap in r²SCAN+rVV10 is usually too narrow, so it needn't be nearer the real one than the gap without.", "The magnetic orders were compared without spin–orbit coupling, which is strong on Re, and can change which is lowest.", "r²SCAN+rVV10 can choose the wrong magnetic order, or give one to a crystal that really has none."], "values": {"is_altermagnet": false, "largest_spin_moment_within_a_sphere_μB": 1.91}, "structure": {"cell": {"a": 10.194, "b": 11.176, "c": 7.198, "beta": 135.12}, "sites": [["Tl", "4h", 0, 0.2496, 0.5], ["Re", "2a", 0, 0, 0], ["I", "4g", 0, 0.2443, 0], ["Br", "4i", 0.1901, 0, 0.4834], ["Br", "4i", 0.2927, 0, 0.1037]], "relaxed_in": "r²SCAN+rVV10", "starting_structure": "a calculated one from the Alexandria database"}, "ground_state": {"method": "r²SCAN+rVV10", "program": "dft", "energy_above_hull_meV_per_atom": 1, "magnetic_order": "antiferromagnetic"}, "notes_on_the_results": {"notes": ["In the calculated order, spins are opposed in all of the Re–Re pairs at 7.20 Å and in half at 7.56 Å. The real crystal's pattern can be another.", "It isn't an altermagnet, since a translation takes one spin's atoms to the other's, which makes the two spins' bands the same at every k-point. None of the orders that were searched is one."]}}